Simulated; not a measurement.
{"material": "amorphous Al₂Zr₂O₇ on 3C-SiC", "family": "amorphous insulators on silicon, germanium and other cubic channels", "design": {"channel": "3C-SiC", "host": "Al", "guest": "Zr", "share": 0.5, "nitrogen": 0}, "what": "one periodic stack of amorphous Al₂Zr₂O₇ and 3C-SiC(001), with two interfaces", "formula": "Al16Zr16C60O76Si70", "method": "A stack is periodic, with two abrupt interfaces on 3C-SiC(001), and has no native oxide, interlayer, hydrogen or fixed charge. Both of the channel's faces end in Si. The insulator has just enough extra anions to take the electrons of the faces' cut bonds. The insulator was melted and quenched between the faces by the learned potential PET-MAD, with every mass set to 25 u, under restraints that keep the channel whole, its back bonds free of anions, the anions apart and the film unpolarised. Then r²SCAN relaxed it for up to about eight steps at one k-point, with the channel's inner planes held, and lined up the two sides by the potentials at their atoms. The insulator's edges are medians over 6 cells of the glass alone, which PET-MAD quenched and r²SCAN relaxed. They are from PBE0 with 1/ε∞ of exact exchange, in one snapshot of PET-MAD's zero-point and 300 K vibrations. The channel's edges are HSE06's at r²SCAN's lattice, with the valence edge raised as spin–orbit coupling raises r²SCAN's. The code is our DFT code, but for the channel's lattice and spin–orbit shift and the glass's ε∞, which are VASP's.", "check_against_measurements": {"summary": "This method failed its check, against internal photoemission from one group on 12 channels and photoemission from seven groups on silicon. Between channels, a change in the insulator's conduction edge over the channel's valence edge was 0.68 eV off (root mean square), where 0.5 was allowed and predicting no change gives 0.70. A change of insulator was 0.69 eV off for electrons, against 0.64, and 0.87 for holes, against 0.92. Without silica, both were about twice as far off as predicting no change. Against internal photoemission, the conduction edges of insulators other than silica lay 0.5 eV too low on silicon, on average, and 0.5 eV too high on germanium. Barriers for holes were 0.7 eV too high on average, and Al₂O₃'s and HfO₂'s on silicon 0.9 to 2.3 eV too high. Nine of the alloy channels weren't compared, SiGe among them. The channel's gap, which the barrier for electrons subtracts, is unchecked, as are the density, the permittivity and the bonds.", "properties": {}}, "caveats": ["The potential feels no long-range field, and it sets where the ions near the interface end up, and so the interface's dipole. Melting eight pairs again in r²SCAN moved their mean barriers by up to 0.7 eV, and the standard errors leave that out.", "A stack has a gap if r²SCAN gives it over 0.3 eV at its one k-point. The others are averaged in, and the mean is unsound if they are the majority.", "By our own rule, a cell is partly crystallised if its cations' strongest Bragg peak is over half a perfect crystal's. Glassy ones have 0.15 to 0.4 of it, and some lie between.", "The hybrid's gaps of these glasses can miss those of real films by about 2 eV either way. Silica's is 9.9 eV against a measured 8.9 (Afanas'ev and Stesmans, 2000)."], "this_stack": {"electron_barrier_ev": 2.993, "hole_barrier_ev": 1.119, "r2scan_gap_at_one_k_point_ev": 2.581}, "mean_of_all_stacks": {"electron_barrier_ev": 2.325, "hole_barrier_ev": 1.788, "percent_with_a_gap": 100.0}, "partly_crystallised": false, "strongest_bragg_peak_of_the_cations": 0.257, "mean_atom_of_the_channel_faces": {"bonds_to_insulator_anions": 2.05, "bonds_to_insulator_cations": 0.0, "bonds_along_the_face": 0.0, "share_with_under_four_bonds": 0.0}, "largest_force_left_ev_angstrom": 0.04, "quench_ps": 14.7, "structure_from_learned_potential": {"lattice_angstrom": [[8.708, 4.354, 0.0], [-4.354, 8.708, 0.0], [0.0, 0.0, 29.635]], "sites_fractional": [["Si", 0.0038, 0.9867, 0.4508], ["Si", 0.3032, 0.1033, 0.4377], ["Si", 0.2272, 0.4002, 0.4419], ["Si", 0.5102, 0.508, 0.4369], ["Si", 0.4183, 0.8192, 0.4448], ["Si", 0.7015, 0.9052, 0.4358], ["Si", 0.5846, 0.1958, 0.4354], ["Si", 0.8694, 0.3041, 0.4432], ["Si", 0.7888, 0.5981, 0.436], ["Si", 0.0809, 0.6769, 0.4466], ["C", 0.2543, 0.2525, 0.403], ["C", 0.3527, 0.9515, 0.4038], ["C", 0.4488, 0.6601, 0.4056], ["C", 0.5486, 0.3524, 0.402], ["C", 0.6462, 0.0515, 0.4006], ["C", 0.7482, 0.7528, 0.4016], ["C", 0.8418, 0.4472, 0.4017], ["C", 0.9501, 0.1511, 0.4106], ["C", 0.0534, 0.8442, 0.4085], ["C", 0.1483, 0.5422, 0.4064], ["Si", 0.0976, 0.2011, 0.3693], ["Si", 0.1991, 0.8976, 0.369], ["Si", 0.2977, 0.6025, 0.3686], ["Si", 0.3995, 0.3009, 0.3655], ["Si", 0.4979, 0.9993, 0.3654], ["Si", 0.5978, 0.7028, 0.3663], ["Si", 0.6979, 0.3989, 0.3651], ["Si", 0.8032, 0.1013, 0.368], ["Si", 0.9041, 0.8001, 0.3679], ["Si", 0.9991, 0.4961, 0.3677], ["C", 0.15, 0.05, 0.3306], ["C", 0.45, 0.15, 0.3306], ["C", 0.35, 0.45, 0.3306], ["C", 0.65, 0.55, 0.3306], ["C", 0.55, 0.85, 0.3306], ["C", 0.85, 0.95, 0.3306], ["C", 0.75, 0.25, 0.3306], ["C", 0.05, 0.35, 0.3306], ["C", 0.95, 0.65, 0.3306], ["C", 0.25, 0.75, 0.3306], ["Si", 0.0, 0.0, 0.2938], ["Si", 0.3, 0.1, 0.2938], ["Si", 0.2, 0.4, 0.2938], ["Si", 0.5, 0.5, 0.2938], ["Si", 0.4, 0.8, 0.2938], ["Si", 0.7, 0.9, 0.2938], ["Si", 0.6, 0.2, 0.2938], ["Si", 0.9, 0.3, 0.2938], ["Si", 0.8, 0.6, 0.2938], ["Si", 0.1, 0.7, 0.2938], ["C", 0.25, 0.25, 0.2571], ["C", 0.35, 0.95, 0.2571], ["C", 0.45, 0.65, 0.2571], ["C", 0.55, 0.35, 0.2571], ["C", 0.65, 0.05, 0.2571], ["C", 0.75, 0.75, 0.2571], ["C", 0.85, 0.45, 0.2571], ["C", 0.95, 0.15, 0.2571], ["C", 0.05, 0.85, 0.2571], ["C", 0.15, 0.55, 0.2571], ["Si", 0.1, 0.2, 0.2204], ["Si", 0.2, 0.9, 0.2204], ["Si", 0.3, 0.6, 0.2204], ["Si", 0.4, 0.3, 0.2204], ["Si", 0.5, 1.0, 0.2204], ["Si", 0.6, 0.7, 0.2204], ["Si", 0.7, 0.4, 0.2204], ["Si", 0.8, 0.1, 0.2204], ["Si", 0.9, 0.8, 0.2204], ["Si", 1.0, 0.5, 0.2204], ["C", 0.15, 0.05, 0.1837], ["C", 0.45, 0.15, 0.1837], ["C", 0.35, 0.45, 0.1837], ["C", 0.65, 0.55, 0.1837], ["C", 0.55, 0.85, 0.1837], ["C", 0.85, 0.95, 0.1837], ["C", 0.75, 0.25, 0.1837], ["C", 0.05, 0.35, 0.1837], ["C", 0.95, 0.65, 0.1837], ["C", 0.25, 0.75, 0.1837], ["Si", 0.0, 0.0, 0.1469], ["Si", 0.3, 0.1, 0.1469], ["Si", 0.2, 0.4, 0.1469], ["Si", 0.5, 0.5, 0.1469], ["Si", 0.4, 0.8, 0.1469], ["Si", 0.7, 0.9, 0.1469], ["Si", 0.6, 0.2, 0.1469], ["Si", 0.9, 0.3, 0.1469], ["Si", 0.8, 0.6, 0.1469], ["Si", 0.1, 0.7, 0.1469], ["C", 0.25, 0.25, 0.1102], ["C", 0.35, 0.95, 0.1102], ["C", 0.45, 0.65, 0.1102], ["C", 0.55, 0.35, 0.1102], ["C", 0.65, 0.05, 0.1102], ["C", 0.75, 0.75, 0.1102], ["C", 0.85, 0.45, 0.1102], ["C", 0.95, 0.15, 0.1102], ["C", 0.05, 0.85, 0.1102], ["C", 0.15, 0.55, 0.1102], ["Si", 0.1011, 0.2003, 0.0735], ["Si", 0.2011, 0.8951, 0.0755], ["Si", 0.297, 0.5958, 0.0725], ["Si", 0.4, 0.2983, 0.0738], ["Si", 0.5006, 0.9989, 0.0752], ["Si", 0.6002, 0.701, 0.0738], ["Si", 0.7028, 0.4051, 0.0722], ["Si", 0.7991, 0.1049, 0.0749], ["Si", 0.8972, 0.8008, 0.0742], ["Si", 0.9986, 0.5015, 0.0701], ["C", 0.1529, 0.0452, 0.0401], ["C", 0.4528, 0.1471, 0.0384], ["C", 0.3482, 0.4435, 0.034], ["C", 0.6512, 0.5559, 0.0346], ["C", 0.5481, 0.8518, 0.0383], ["C", 0.847, 0.9558, 0.0399], ["C", 0.7533, 0.2539, 0.0355], ["C", 0.0525, 0.3471, 0.03], ["C", 0.942, 0.6554, 0.034], ["C", 0.2464, 0.7467, 0.0369], ["Si", 0.001, 0.9967, 0.0064], ["Si", 0.3084, 0.0735, 0.0055], ["Si", 0.2169, 0.3657, 0.9946], ["Si", 0.5012, 0.5002, 0.0003], ["Si", 0.4012, 0.791, 0.0027], ["Si", 0.6936, 0.9204, 0.0039], ["Si", 0.5984, 0.2062, 0.0019], ["Si", 0.903, 0.2758, 0.9952], ["Si", 0.7845, 0.6355, 0.9941], ["Si", 0.0895, 0.7219, 0.0002], ["O", 0.7436, 0.7022, 0.6333], ["O", 0.7412, 0.7898, 0.9746], ["Zr", 0.7216, 0.1196, 0.8235], ["Zr", 0.7788, 0.7174, 0.7822], ["Al", 0.1976, 0.8927, 0.5245], ["Al", 0.4986, 0.5848, 0.735], ["O", 0.5791, 0.1238, 0.5622], ["Al", 0.1819, 0.7384, 0.6167], ["O", 0.3538, 0.9356, 0.977], ["O", 0.0678, 0.9676, 0.8326], ["O", 0.424, 0.2682, 0.7181], ["Zr", 0.421, 0.0121, 0.6054], ["O", 0.6472, 0.0622, 0.9758], ["O", 0.8377, 0.0348, 0.8828], ["O", 0.7805, 0.2814, 0.866], ["O", 0.7199, 0.2301, 0.4674], ["O", 0.8162, 0.9218, 0.5677], ["O", 0.9431, 0.4648, 0.6484], ["O", 0.8224, 0.9687, 0.4685], ["O", 0.2258, 0.4122, 0.9413], ["Zr", 0.1516, 0.2162, 0.5468], ["O", 0.5469, 0.3501, 0.9745], ["O", 0.8627, 0.3221, 0.9447], ["O", 0.7493, 0.3324, 0.5566], ["O", 0.8695, 0.6301, 0.5494], ["O", 0.2687, 0.0351, 0.5543], ["O", 0.3984, 0.4963, 0.7764], ["O", 0.0711, 0.582, 0.7764], ["O", 0.3273, 0.8271, 0.4895], ["O", 0.1675, 0.0623, 0.4683], ["Al", 0.5641, 0.3278, 0.6813], ["O", 0.5706, 0.8594, 0.466], ["O", 0.2939, 0.0157, 0.6571], ["Al", 0.1329, 0.5354, 0.9108], ["O", 0.1616, 0.6361, 0.493], ["O", 0.9214, 0.6528, 0.4626], ["Al", 0.7368, 0.4048, 0.7633], ["O", 0.9892, 0.4973, 0.8773], ["O", 0.1974, 0.4225, 0.6811], ["O", 0.8584, 0.9614, 0.6674], ["O", 0.1558, 0.2476, 0.616], ["O", 0.3218, 0.043, 0.8872], ["O", 0.7695, 0.9087, 0.8092], ["Zr", 0.2703, 0.516, 0.5388], ["Zr", 0.7663, 0.1207, 0.5338], ["Zr", 0.5187, 0.6703, 0.6247], ["O", 0.5715, 0.4529, 0.6352], ["O", 0.4468, 0.1512, 0.4644], ["O", 0.9606, 0.1248, 0.9742], ["O", 0.0293, 0.8852, 0.4977], ["O", 0.3699, 0.3396, 0.8527], ["O", 0.5801, 0.8945, 0.6244], ["O", 0.3098, 0.0617, 0.7892], ["O", 0.8893, 0.3634, 0.7354], ["O", 0.7897, 0.5613, 0.9465], ["Al", 0.912, 0.9046, 0.8494], ["O", 0.5863, 0.5578, 0.8718], ["O", 0.874, 0.1266, 0.7734], ["Zr", 0.8739, 0.1537, 0.7066], ["O", 0.3508, 0.7969, 0.6051], ["O", 0.0588, 0.4143, 0.563], ["Al", 0.3851, 0.9729, 0.8372], ["O", 0.4538, 0.2223, 0.6324], ["Zr", 0.7743, 0.4836, 0.8828], ["Al", 0.7576, 0.8835, 0.6234], ["Zr", 0.2674, 0.2091, 0.6741], ["Al", 0.9701, 0.8444, 0.6967], ["Zr", 0.5387, 0.3438, 0.579], ["O", 0.6506, 0.55, 0.4648], ["O", 0.1131, 0.6295, 0.958], ["Al", 0.9343, 0.7939, 0.5439], ["O", 0.0514, 0.9332, 0.7368], ["O", 0.47, 0.5539, 0.5617], ["Al", 0.0529, 0.6076, 0.8332], ["O", 0.3446, 0.3251, 0.5518], ["O", 0.0406, 0.7356, 0.6555], ["O", 0.2161, 0.6041, 0.8631], ["O", 0.9136, 0.3878, 0.4864], ["O", 0.0719, 0.2182, 0.8845], ["O", 0.5829, 0.695, 0.7732], ["O", 0.1023, 0.809, 0.5694], ["Zr", 0.2637, 0.2264, 0.8971], ["O", 0.4485, 0.6471, 0.9752], ["Zr", 0.09, 0.4155, 0.7386], ["Zr", 0.4104, 0.2606, 0.7899], ["O", 0.8591, 0.7078, 0.7171], ["Al", 0.9048, 0.1935, 0.9027], ["Zr", 0.4192, 0.6023, 0.8365], ["O", 0.0455, 0.8677, 0.9761], ["Zr", 0.1036, 0.0776, 0.78], ["O", 0.6296, 0.28, 0.7868], ["O", 0.7026, 0.2141, 0.6821], ["O", 0.6274, 0.4649, 0.7202], ["O", 0.9186, 0.727, 0.8432], ["O", 0.4445, 0.6569, 0.6847], ["O", 0.7863, 0.5201, 0.8066], ["Al", 0.8804, 0.6215, 0.661], ["O", 0.5269, 0.085, 0.8292], ["O", 0.1704, 0.3447, 0.4889], ["O", 0.3749, 0.4638, 0.4662], ["O", 0.2637, 0.205, 0.9741], ["Al", 0.89, 0.4545, 0.5416], ["O", 0.9653, 0.1404, 0.5367], ["O", 0.2159, 0.5645, 0.6046], ["Al", 0.1038, 0.4276, 0.6254], ["O", 0.1852, 0.2902, 0.7816], ["O", 0.0814, 0.1891, 0.7085], ["O", 0.4046, 0.7988, 0.8358]]}, "structure_after_r2scan": {"lattice_angstrom": [[8.708, 4.354, 0.0], [-4.354, 8.708, 0.0], [0.0, 0.0, 29.635]], "sites_fractional": [["Si", 0.0058, 0.9838, 0.4507], ["Si", 0.3059, 0.1026, 0.4376], ["Si", 0.2276, 0.3995, 0.4428], ["Si", 0.5119, 0.5077, 0.4363], ["Si", 0.4198, 0.8173, 0.4439], ["Si", 0.7025, 0.9054, 0.4362], ["Si", 0.5874, 0.196, 0.4356], ["Si", 0.8724, 0.3035, 0.4434], ["Si", 0.7902, 0.5984, 0.4358], ["Si", 0.0831, 0.6748, 0.4472], ["C", 0.2548, 0.2522, 0.4035], ["C", 0.354, 0.9509, 0.4036], ["C", 0.4501, 0.6594, 0.4051], ["C", 0.5499, 0.3518, 0.4019], ["C", 0.6477, 0.0514, 0.4007], ["C", 0.7494, 0.7533, 0.4017], ["C", 0.8431, 0.4467, 0.402], ["C", 0.9516, 0.1506, 0.4108], ["C", 0.0546, 0.8428, 0.4084], ["C", 0.1496, 0.541, 0.4065], ["Si", 0.0983, 0.2011, 0.3697], ["Si", 0.1997, 0.8977, 0.3692], ["Si", 0.2981, 0.6018, 0.3688], ["Si", 0.3998, 0.3008, 0.3659], ["Si", 0.4992, 0.9994, 0.3656], ["Si", 0.5989, 0.7034, 0.3664], ["Si", 0.699, 0.3989, 0.3653], ["Si", 0.8041, 0.1016, 0.3683], ["Si", 0.905, 0.7998, 0.3681], ["Si", 0.9999, 0.4962, 0.3679], ["C", 0.15, 0.05, 0.3306], ["C", 0.45, 0.15, 0.3306], ["C", 0.35, 0.45, 0.3306], ["C", 0.65, 0.55, 0.3306], ["C", 0.55, 0.85, 0.3306], ["C", 0.85, 0.95, 0.3306], ["C", 0.75, 0.25, 0.3306], ["C", 0.05, 0.35, 0.3306], ["C", 0.95, 0.65, 0.3306], ["C", 0.25, 0.75, 0.3306], ["Si", 0.0, 0.0, 0.2938], ["Si", 0.3, 0.1, 0.2938], ["Si", 0.2, 0.4, 0.2938], ["Si", 0.5, 0.5, 0.2938], ["Si", 0.4, 0.8, 0.2938], ["Si", 0.7, 0.9, 0.2938], ["Si", 0.6, 0.2, 0.2938], ["Si", 0.9, 0.3, 0.2938], ["Si", 0.8, 0.6, 0.2938], ["Si", 0.1, 0.7, 0.2938], ["C", 0.25, 0.25, 0.2571], ["C", 0.35, 0.95, 0.2571], ["C", 0.45, 0.65, 0.2571], ["C", 0.55, 0.35, 0.2571], ["C", 0.65, 0.05, 0.2571], ["C", 0.75, 0.75, 0.2571], ["C", 0.85, 0.45, 0.2571], ["C", 0.95, 0.15, 0.2571], ["C", 0.05, 0.85, 0.2571], ["C", 0.15, 0.55, 0.2571], ["Si", 0.1, 0.2, 0.2204], ["Si", 0.2, 0.9, 0.2204], ["Si", 0.3, 0.6, 0.2204], ["Si", 0.4, 0.3, 0.2204], ["Si", 0.5, 1.0, 0.2204], ["Si", 0.6, 0.7, 0.2204], ["Si", 0.7, 0.4, 0.2204], ["Si", 0.8, 0.1, 0.2204], ["Si", 0.9, 0.8, 0.2204], ["Si", 1.0, 0.5, 0.2204], ["C", 0.15, 0.05, 0.1837], ["C", 0.45, 0.15, 0.1837], ["C", 0.35, 0.45, 0.1837], ["C", 0.65, 0.55, 0.1837], ["C", 0.55, 0.85, 0.1837], ["C", 0.85, 0.95, 0.1837], ["C", 0.75, 0.25, 0.1837], ["C", 0.05, 0.35, 0.1837], ["C", 0.95, 0.65, 0.1837], ["C", 0.25, 0.75, 0.1837], ["Si", 0.0, 0.0, 0.1469], ["Si", 0.3, 0.1, 0.1469], ["Si", 0.2, 0.4, 0.1469], ["Si", 0.5, 0.5, 0.1469], ["Si", 0.4, 0.8, 0.1469], ["Si", 0.7, 0.9, 0.1469], ["Si", 0.6, 0.2, 0.1469], ["Si", 0.9, 0.3, 0.1469], ["Si", 0.8, 0.6, 0.1469], ["Si", 0.1, 0.7, 0.1469], ["C", 0.25, 0.25, 0.1102], ["C", 0.35, 0.95, 0.1102], ["C", 0.45, 0.65, 0.1102], ["C", 0.55, 0.35, 0.1102], ["C", 0.65, 0.05, 0.1102], ["C", 0.75, 0.75, 0.1102], ["C", 0.85, 0.45, 0.1102], ["C", 0.95, 0.15, 0.1102], ["C", 0.05, 0.85, 0.1102], ["C", 0.15, 0.55, 0.1102], ["Si", 0.101, 0.1998, 0.0731], ["Si", 0.201, 0.8948, 0.0753], ["Si", 0.2975, 0.5955, 0.0726], ["Si", 0.4004, 0.2979, 0.0739], ["Si", 0.5009, 0.9984, 0.0751], ["Si", 0.6007, 0.7003, 0.0735], ["Si", 0.7029, 0.4043, 0.0721], ["Si", 0.7996, 0.1039, 0.0746], ["Si", 0.8974, 0.8009, 0.0741], ["Si", 0.999, 0.5014, 0.07], ["C", 0.1525, 0.0442, 0.0401], ["C", 0.4528, 0.1464, 0.0387], ["C", 0.349, 0.4431, 0.0347], ["C", 0.652, 0.5546, 0.0345], ["C", 0.5484, 0.8513, 0.0384], ["C", 0.8475, 0.9551, 0.0395], ["C", 0.7536, 0.2528, 0.0357], ["C", 0.0529, 0.3472, 0.0293], ["C", 0.9431, 0.6559, 0.0346], ["C", 0.247, 0.7463, 0.0371], ["Si", 0.0016, 0.9949, 0.0059], ["Si", 0.3084, 0.0729, 0.0059], ["Si", 0.2201, 0.3662, 0.9945], ["Si", 0.5012, 0.4992, 0.0005], ["Si", 0.4015, 0.7909, 0.0029], ["Si", 0.6939, 0.9181, 0.0037], ["Si", 0.5988, 0.2043, 0.0023], ["Si", 0.9015, 0.276, 0.9951], ["Si", 0.7878, 0.6339, 0.9947], ["Si", 0.0905, 0.7195, 0.0005], ["O", 0.7631, 0.6978, 0.6359], ["O", 0.7396, 0.7862, 0.9748], ["Zr", 0.7411, 0.1093, 0.8227], ["Zr", 0.8058, 0.7185, 0.7824], ["Al", 0.2034, 0.8972, 0.5226], ["Al", 0.5224, 0.5921, 0.7356], ["O", 0.59, 0.1193, 0.5615], ["Al", 0.1995, 0.7388, 0.615], ["O", 0.3537, 0.9352, 0.9775], ["O", 0.077, 0.9922, 0.8324], ["O", 0.4496, 0.2606, 0.718], ["Zr", 0.4359, 0.007, 0.6042], ["O", 0.6469, 0.0605, 0.9761], ["O", 0.8536, 0.0256, 0.886], ["O", 0.8043, 0.2713, 0.8638], ["O", 0.7227, 0.2309, 0.4677], ["O", 0.8306, 0.9177, 0.5695], ["O", 0.9775, 0.4642, 0.6598], ["O", 0.8241, 0.9685, 0.469], ["O", 0.2425, 0.4137, 0.9417], ["Zr", 0.1622, 0.2149, 0.5485], ["O", 0.5472, 0.3482, 0.9752], ["O", 0.8547, 0.316, 0.9441], ["O", 0.7608, 0.3285, 0.5574], ["O", 0.8823, 0.6254, 0.5509], ["O", 0.2799, 0.0338, 0.5537], ["O", 0.4319, 0.5015, 0.7791], ["O", 0.0913, 0.563, 0.7765], ["O", 0.3283, 0.8197, 0.4886], ["O", 0.1717, 0.058, 0.4688], ["Al", 0.5824, 0.3318, 0.6818], ["O", 0.5708, 0.8587, 0.4656], ["O", 0.3087, 0.0099, 0.656], ["Al", 0.141, 0.5307, 0.9121], ["O", 0.1624, 0.6298, 0.4934], ["O", 0.9228, 0.6508, 0.4628], ["Al", 0.7488, 0.4053, 0.7667], ["O", 0.9984, 0.495, 0.8778], ["O", 0.2288, 0.4146, 0.6802], ["O", 0.8789, 0.9586, 0.6691], ["O", 0.1723, 0.2436, 0.6169], ["O", 0.3373, 0.0371, 0.8867], ["O", 0.7869, 0.9006, 0.814], ["Zr", 0.2839, 0.5162, 0.5382], ["Zr", 0.778, 0.1173, 0.5342], ["Zr", 0.5355, 0.6683, 0.6251], ["O", 0.5828, 0.4523, 0.6353], ["O", 0.4492, 0.1509, 0.4641], ["O", 0.9612, 0.1249, 0.9742], ["O", 0.0325, 0.8822, 0.4976], ["O", 0.3781, 0.332, 0.8511], ["O", 0.5971, 0.8915, 0.6252], ["O", 0.3285, 0.0548, 0.7898], ["O", 0.8992, 0.3519, 0.7403], ["O", 0.8064, 0.5589, 0.9479], ["Al", 0.9357, 0.9046, 0.8512], ["O", 0.5958, 0.5367, 0.8766], ["O", 0.8815, 0.1005, 0.7678], ["Zr", 0.881, 0.1567, 0.7039], ["O", 0.369, 0.7937, 0.6034], ["O", 0.0645, 0.4096, 0.5664], ["Al", 0.4044, 0.9638, 0.8373], ["O", 0.4627, 0.2195, 0.6309], ["Zr", 0.7859, 0.4688, 0.886], ["Al", 0.7748, 0.8796, 0.6256], ["Zr", 0.2882, 0.2027, 0.6749], ["Al", 0.9999, 0.8467, 0.6969], ["Zr", 0.5491, 0.3415, 0.5793], ["O", 0.6517, 0.5501, 0.4642], ["O", 0.114, 0.6214, 0.9596], ["Al", 0.9462, 0.7897, 0.545], ["O", 0.1012, 0.9155, 0.7365], ["O", 0.4828, 0.5513, 0.5614], ["Al", 0.0715, 0.5955, 0.8326], ["O", 0.3548, 0.3255, 0.5519], ["O", 0.0593, 0.7381, 0.6537], ["O", 0.2294, 0.5952, 0.865], ["O", 0.9215, 0.3822, 0.4869], ["O", 0.0853, 0.2208, 0.8913], ["O", 0.6166, 0.7118, 0.7664], ["O", 0.1168, 0.8079, 0.5681], ["Zr", 0.2789, 0.22, 0.8979], ["O", 0.4486, 0.6467, 0.9759], ["Zr", 0.0982, 0.4112, 0.7332], ["Zr", 0.4287, 0.2505, 0.7893], ["O", 0.8918, 0.7093, 0.7183], ["Al", 0.9164, 0.1845, 0.9048], ["Zr", 0.4314, 0.5893, 0.8406], ["O", 0.0467, 0.8649, 0.9761], ["Zr", 0.1232, 0.0743, 0.7757], ["O", 0.6475, 0.2717, 0.7869], ["O", 0.7181, 0.2188, 0.6744], ["O", 0.6467, 0.4644, 0.7212], ["O", 0.9596, 0.7321, 0.8404], ["O", 0.4615, 0.6563, 0.6847], ["O", 0.7951, 0.5238, 0.8097], ["Al", 0.9041, 0.6234, 0.6634], ["O", 0.546, 0.0765, 0.8295], ["O", 0.1772, 0.3434, 0.4906], ["O", 0.3776, 0.4638, 0.466], ["O", 0.2652, 0.2039, 0.9745], ["Al", 0.901, 0.4499, 0.5419], ["O", 0.9766, 0.1369, 0.5378], ["O", 0.2292, 0.5634, 0.6042], ["Al", 0.1256, 0.4238, 0.6268], ["O", 0.2101, 0.2827, 0.773], ["O", 0.0884, 0.1837, 0.7049], ["O", 0.4259, 0.7877, 0.8368]]}, "definitions": "The barrier for holes is the channel's valence edge less the insulator's, and that for electrons is the insulator's conduction edge less the channel's. By our own rule, the glass's valence edge passes over one filled level for every 20 anions, which in oxides usually puts it 0.2 to 0.7 eV under the highest, and with nitrogen can put it further. Its conduction edge passes over up to as many empty levels that are spread over fewer than ten atoms.", "run_times": ["r²SCAN and HSE06 on the channel's crystal in our DFT code (8 atoms): 9 s on 16 vCPUs (AMD EPYC).", "melt, quench and vibrations of the glass with PET-MAD, 6 runs (110 atoms): 1,083 to 4,447 s each on 4 vCPUs (AMD EPYC, Intel Xeon).", "r²SCAN relaxation of the glass in our DFT code, 6 runs (110 atoms): 102 to 348 s each on 16 vCPUs (AMD EPYC, Intel Xeon).", "levels of the glass in our DFT code, once with HSE06 and twice with dielectric-dependent PBE0, 6 runs (110 atoms): 188 to 1,112 s each on 16 vCPUs (AMD EPYC, Intel Xeon).", "melt and quench of the insulator on the channel with PET-MAD, 10 runs (238 atoms): 722 to 1,669 s each on 16 vCPUs (AMD EPYC, Intel Xeon).", "r²SCAN relaxation of the stack in our DFT code, 10 runs (238 atoms): 78 to 240 s each on 16 vCPUs (AMD EPYC, Intel Xeon)."]}